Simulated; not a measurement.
{"material": "amorphous SiO₂/largely crystalline HfO₂ with an oxide layer of 50% Nd and 50% W", "family": "dipole layers between amorphous silica and largely crystalline hafnia", "design": {"dopant": "W", "codopant": "Nd", "share": 50}, "added_cations_1e14_per_cm2": {"Nd": 3.63, "W": 3.63}, "method": "Learned potentials made this structure. NEP89 quenched the two films, and PET-MAD relaxed them, and then, with every mass set to 25 u, melted the middle of the stack at 5000 K, held it at 3200 K for 4.5 ps, cooled it to 1400 K in 9 ps and then to 100 K, and relaxed it. r²SCAN in our DFT code at 500 eV (PAW, Γ point, dipole correction) then relaxed it for up to 12 steps, towards 0.12 eV/Å. Atoms tagged 0 stayed where the potentials put them, and those tagged 2 moved as one body. The undoped stacks' and crystalline oxides' values were calculated beforehand in our DFT code, with the same PAW files. A threshold shift is the vacuum step of a blank, which is the same stack with a layer of HfO₂, less this stack's. The learned potential is poor for open 4f shells, so it melted La in place of Nd, and only the DFT relaxation tells the two apart. There Nd is trivalent, with its 4f electrons held in the core, so their levels are left out of the gap.", "check_against_measurements": "This method missed its check: for six elements, differences between mean shifts were 0.32 V off, where 0.25 was allowed and predicting no change gives 0.44. That supports a large change's direction, and not its size. The other quantities are unchecked. No measured shift was compared for Nd. No measured shift was compared for W.", "limits": "There is no silicon channel, gate metal or fixed charge, and the layer was put at the interface by hand. The potentials have no explicit long-range electrostatics. PET-MAD's energies favour large dipoles more than r²SCAN's do, so it probably exaggerates differences between layers. The slab's free faces can set its gap. The melt's height is fixed by an assumed volume for each oxide, which the added thickness mostly repeats.", "note": "This is one small glass. Its step scatters from glass to glass by 0.6 to 1.2 V, depending on the layer, so only the mean of many is a prediction. A state's shares are as our DFT code divides it among the atoms, and another division would give other shares.", "caution": "Some of these results are doubtful; see the notes after them.", "zero_of_the_shifts": "The blank only adds HfO₂ to HfO₂, which should shift nothing, yet its vacuum step lies 0.26 ± 0.05 V from that of the stack with no layer, for an unknown cause. So the zero of these shifts is unsure by about that much, and those from the blank were mostly more negative than the measured ones.", "threshold_shift_of_all_cells_V": {"mean": -0.322, "standard_error": 0.081, "cells": 128, "mean_from_the_stack_with_no_layer": -0.058}, "r2SCAN": {"vacuum_step_hafnia_less_silica_eV": -0.173, "slab_gap_eV": 2.805, "highest_filled_state_shares": {"Si": 0.0, "O": 0.95, "Hf": 0.05, "Nd": 0.0, "W": 0.0}, "lowest_empty_state_shares": {"Si": 0.0, "O": 0.42, "Hf": 0.03, "Nd": 0.03, "W": 0.52}, "threshold_shift_V": -1.659, "largest_force_left_eV_per_angstrom": 0.119, "dopants": {"Nd": {"effective_coordination_number": 5.81, "oxygen_bond_angstrom": 2.419, "share_of_its_oxygens_on_Si": 0.44, "share_of_its_oxygens_on_Hf": 0.4}, "W": {"effective_coordination_number": 4.45, "oxygen_bond_angstrom": 1.835, "share_of_its_oxygens_on_Si": 0.17, "share_of_its_oxygens_on_Hf": 0.44}}, "Si_O_Si_bridges": 43, "oxygens_on_one_Si": 10, "O_O_bonds": 0}, "structure_from_the_learned_potentials": {"cell_angstrom": [10.5, 10.5, 30.0], "elements": "Si O O O O Si O Si O O O O O O O O Si O O O O Si Si O Si Si Si Si O O O O O O O O O Si O O O Si Si O O O Si O Si Si Si Si O O Si O O O O O O O Si Si O O Si Si O Si O O Hf O O O Hf O O Hf O Hf Hf Hf O O O Hf Hf Hf O O O O O O O O O O O Hf O Hf Hf O O O Hf Hf O Hf O Hf O O O O O Hf Hf O O O O O Hf O O O O Hf Hf O Hf O O O O O O O Hf Hf O O O O O O Nd O O Nd O O O W W O O Nd O O W O W O Nd O", "tags": "11111001100110100000000001110111011111111100100110011011011010110000000121211111112121121212121212212222112111111121222221222111221221112222122211111111111111111111111111", "positions_angstrom": [[2.554, 9.674, 11.078], [5.782, 3.628, 10.961], [7.535, 0.107, 13.384], [2.46, 8.104, 10.65], [3.975, 10.325, 10.487], [8.188, 0.898, 6.904], [1.486, 5.811, 5.256], [4.78, 3.141, 12.172], [10.413, 7.613, 11.124], [5.612, 6.841, 7.252], [10.018, 4.666, 8.515], [8.42, 3.447, 10.209], [9.685, 5.846, 13.536], [2.063, 1.444, 7.875], [8.656, 9.294, 10.509], [3.98, 1.221, 5.927], [5.26, 0.381, 6.498], [0.76, 6.857, 7.571], [5.217, 0.581, 8.098], [10.128, 4.132, 6.008], [8.543, 2.496, 7.231], [6.962, 6.324, 8.05], [1.515, 7.2, 6.165], [6.756, 0.891, 6.092], [4.861, 9.972, 9.206], [1.39, 6.96, 11.03], [9.745, 2.55, 10.642], [8.984, 0.625, 13.024], [9.312, 0.175, 5.93], [1.685, 1.745, 13.258], [7.687, 5.281, 11.867], [3.193, 3.531, 11.946], [3.102, 7.544, 6.378], [9.942, 9.769, 12.747], [4.959, 1.594, 12.464], [2.72, 9.749, 12.653], [6.254, 9.463, 9.89], [0.787, 5.794, 13.77], [1.471, 10.479, 10.179], [10.341, 1.73, 9.34], [6.71, 5.477, 9.423], [8.946, 2.602, 15.322], [1.259, 4.335, 5.969], [4.125, 8.691, 8.513], [1.459, 5.813, 9.884], [7.865, 5.227, 7.185], [2.407, 1.551, 6.245], [8.184, 7.737, 12.597], [8.142, 6.169, 13.131], [0.943, 5.465, 8.392], [9.067, 4.085, 7.264], [7.738, 9.172, 9.207], [7.898, 3.623, 14.709], [0.387, 9.993, 7.794], [9.322, 8.577, 11.792], [6.056, 5.361, 20.359], [1.448, 0.438, 5.549], [9.087, 1.515, 11.696], [8.338, 1.677, 16.568], [7.754, 7.709, 8.483], [0.5, 3.309, 11.398], [8.077, 10.421, 8.25], [7.158, 4.429, 10.609], [1.695, 3.156, 12.553], [0.643, 8.482, 5.612], [5.111, 9.277, 6.173], [0.287, 9.986, 6.171], [4.492, 8.036, 7.056], [2.027, 2.975, 5.511], [0.948, 0.635, 8.796], [1.867, 4.512, 7.472], [1.354, 4.247, 13.787], [8.505, 9.607, 23.206], [7.039, 0.371, 18.486], [4.624, 9.6, 24.692], [8.134, 2.476, 21.17], [0.206, 0.449, 20.751], [9.864, 3.722, 19.801], [5.879, 9.789, 20.834], [2.435, 7.877, 20.041], [5.809, 3.144, 16.133], [5.513, 7.731, 20.648], [0.67, 0.845, 24.303], [9.495, 2.658, 18.098], [7.39, 0.858, 22.923], [8.606, 6.116, 21.134], [1.838, 7.908, 18.145], [5.922, 0.853, 24.317], [5.9, 2.096, 17.929], [3.262, 6.091, 23.212], [8.742, 9.705, 21.084], [1.815, 9.593, 24.73], [6.441, 5.616, 16.916], [4.624, 6.094, 24.694], [2.743, 5.031, 19.069], [1.816, 6.09, 24.731], [2.802, 2.06, 16.32], [7.069, 6.106, 24.744], [1.819, 2.592, 24.73], [4.319, 7.972, 19.222], [4.674, 4.35, 22.729], [0.672, 7.844, 24.308], [4.67, 0.848, 22.731], [0.671, 4.343, 24.306], [0.842, 4.998, 19.404], [0.705, 6.657, 20.42], [4.627, 2.602, 24.686], [9.546, 0.953, 19.214], [7.335, 0.656, 20.396], [9.487, 7.839, 20.432], [0.954, 0.4, 17.336], [4.098, 0.785, 20.567], [3.57, 6.326, 21.09], [7.86, 4.354, 20.368], [9.917, 0.857, 22.719], [3.439, 2.672, 21.108], [9.922, 7.852, 22.724], [4.674, 7.843, 22.734], [9.874, 9.607, 24.677], [5.921, 4.353, 24.319], [8.507, 6.106, 23.212], [5.682, 0.511, 16.233], [7.392, 7.855, 22.926], [7.07, 2.604, 24.739], [7.067, 9.604, 24.736], [7.192, 7.697, 19.405], [4.256, 4.388, 20.266], [3.259, 9.491, 21.12], [2.143, 0.843, 22.915], [9.876, 6.101, 24.685], [1.93, 0.994, 19.876], [8.505, 2.607, 23.208], [3.26, 9.594, 23.213], [0.708, 9.119, 20.561], [0.382, 7.53, 16.914], [9.587, 8.258, 18.459], [9.919, 4.355, 22.723], [2.148, 7.842, 22.922], [7.392, 4.36, 22.928], [2.144, 4.342, 22.917], [8.49, 5.56, 18.644], [9.878, 2.603, 24.679], [5.923, 7.85, 24.321], [3.26, 2.595, 23.208], [4.654, 3.528, 18.5], [8.628, 7.218, 16.431], [1.634, 6.418, 12.527], [3.238, 9.542, 16.364], [4.007, 0.842, 18.453], [0.482, 5.531, 17.584], [8.485, 9.863, 16.912], [7.582, 3.177, 18.595], [7.011, 6.035, 14.279], [1.564, 0.004, 14.641], [6.265, 8.383, 17.032], [10.17, 3.246, 16.2], [1.191, 6.408, 15.209], [2.234, 1.414, 17.924], [7.517, 6.745, 17.749], [5.124, 8.857, 14.505], [10.473, 9.106, 15.751], [5.56, 10.031, 12.523], [5.369, 3.954, 13.477], [9.6, 1.442, 14.306], [5.972, 4.588, 15.093], [4.373, 5.296, 15.445], [4.995, 9.389, 16.172], [1.274, 2.961, 18.266], [2.284, 4.442, 16.387], [5.757, 1.895, 20.153]]}, "structure_after_r2SCAN": {"cell_angstrom": [10.5, 10.5, 30.0], "elements": "Si O O O O Si O Si O O O O O O O O Si O O O O Si Si O Si Si Si Si O O O O O O O O O Si O O O Si Si O O O Si O Si Si Si Si O O Si O O O O O O O Si Si O O Si Si O Si O O Hf O O O Hf O O Hf O Hf Hf Hf O O O Hf Hf Hf O O O O O O O O O O O Hf O Hf Hf O O O Hf Hf O Hf O Hf O O O O O Hf Hf O O O O O Hf O O O O Hf Hf O Hf O O O O O O O Hf Hf O O O O O O Nd O O Nd O O O W W O O Nd O O W O W O Nd O", "tags": "11111001100110100000000001110111011111111100100110011011011010110000000121211111112121121212121212212222112111111121222221222111221221112222122211111111111111111111111111", "positions_angstrom": [[2.571, 9.686, 11.085], [5.761, 3.584, 10.857], [7.588, -0.072, 13.244], [2.492, 8.122, 10.63], [3.989, 10.351, 10.484], [8.188, 0.898, 6.904], [1.486, 5.811, 5.256], [4.725, 3.14, 12.056], [10.465, 7.546, 11.009], [5.612, 6.841, 7.252], [10.018, 4.666, 8.515], [8.366, 3.394, 10.07], [9.763, 5.672, 13.45], [2.063, 1.444, 7.875], [8.679, 9.232, 10.476], [3.98, 1.221, 5.927], [5.26, 0.381, 6.498], [0.76, 6.857, 7.571], [5.217, 0.581, 8.098], [10.128, 4.132, 6.008], [8.543, 2.496, 7.231], [6.962, 6.324, 8.05], [1.515, 7.2, 6.165], [6.756, 0.891, 6.092], [4.861, 9.972, 9.206], [1.459, 6.936, 10.972], [9.688, 2.522, 10.548], [9.004, 0.522, 12.846], [9.312, 0.175, 5.93], [1.604, 1.586, 12.94], [7.748, 5.204, 11.771], [3.141, 3.427, 11.724], [3.102, 7.544, 6.378], [10.033, 9.72, 12.602], [4.976, 1.638, 12.481], [2.814, 9.717, 12.653], [6.256, 9.47, 9.9], [0.876, 5.64, 13.648], [1.486, 10.483, 10.172], [10.322, 1.716, 9.26], [6.679, 5.478, 9.4], [8.8, 2.472, 15.066], [1.259, 4.335, 5.969], [4.125, 8.691, 8.513], [1.558, 5.793, 9.833], [7.865, 5.227, 7.185], [2.407, 1.551, 6.245], [8.32, 7.626, 12.564], [8.233, 6.053, 13.05], [0.943, 5.465, 8.392], [9.067, 4.085, 7.264], [7.737, 9.169, 9.202], [7.748, 3.471, 14.424], [0.387, 9.993, 7.794], [9.388, 8.492, 11.718], [5.884, 4.879, 19.873], [1.448, 0.438, 5.549], [9.009, 1.432, 11.527], [8.17, 1.457, 16.221], [7.754, 7.709, 8.483], [0.416, 3.31, 11.293], [8.077, 10.421, 8.25], [7.138, 4.384, 10.538], [1.664, 3.047, 12.379], [0.643, 8.482, 5.612], [5.111, 9.277, 6.173], [0.287, 9.986, 6.171], [4.492, 8.036, 7.056], [2.027, 2.975, 5.511], [0.948, 0.635, 8.796], [1.867, 4.512, 7.472], [1.426, 4.101, 13.655], [8.356, 9.363, 22.873], [6.905, 0.187, 18.11], [4.475, 9.356, 24.359], [8.002, 2.216, 20.824], [0.107, 0.231, 20.393], [9.732, 3.457, 19.473], [5.701, 9.626, 20.449], [2.256, 7.625, 19.69], [5.667, 3.041, 15.877], [5.316, 7.627, 20.307], [0.521, 0.601, 23.97], [9.34, 2.404, 17.796], [7.24, 0.614, 22.59], [8.421, 5.871, 20.842], [1.616, 7.846, 17.856], [5.772, 0.609, 23.984], [5.734, 1.859, 17.586], [3.113, 5.847, 22.879], [8.564, 9.475, 20.751], [1.666, 9.349, 24.398], [6.567, 5.41, 16.713], [4.475, 5.85, 24.361], [2.598, 5.006, 18.722], [1.667, 5.846, 24.398], [2.749, 1.956, 15.946], [6.92, 5.862, 24.412], [1.67, 2.348, 24.397], [4.155, 7.71, 18.839], [4.525, 4.106, 22.396], [0.523, 7.599, 23.974], [4.521, 0.604, 22.398], [0.522, 4.099, 23.973], [0.641, 4.794, 19.0], [0.519, 6.431, 20.071], [4.478, 2.358, 24.353], [9.442, 0.663, 18.841], [7.213, 0.442, 20.018], [9.299, 7.601, 20.128], [1.058, 0.29, 16.984], [3.954, 0.547, 20.23], [3.444, 6.062, 20.773], [7.739, 4.103, 20.049], [9.768, 0.613, 22.386], [3.299, 2.44, 20.789], [9.772, 7.608, 22.391], [4.525, 7.598, 22.401], [9.725, 9.362, 24.344], [5.772, 4.109, 23.986], [8.358, 5.862, 22.879], [5.531, 0.25, 15.858], [7.243, 7.61, 22.593], [6.921, 2.36, 24.406], [6.918, 9.36, 24.403], [7.054, 7.428, 19.214], [4.05, 4.153, 19.937], [3.15, 9.211, 20.769], [1.994, 0.599, 22.582], [9.726, 5.857, 24.352], [1.836, 0.786, 19.547], [8.356, 2.363, 22.875], [3.111, 9.35, 22.88], [0.541, 8.893, 20.23], [0.281, 7.387, 16.536], [9.263, 8.057, 18.113], [9.77, 4.111, 22.39], [1.998, 7.598, 22.589], [7.243, 4.116, 22.595], [1.994, 4.098, 22.584], [8.564, 5.422, 18.427], [9.728, 2.359, 24.346], [5.774, 7.606, 23.988], [3.111, 2.35, 22.875], [4.096, 3.086, 18.082], [8.654, 6.979, 16.078], [1.701, 6.33, 12.43], [3.191, 9.142, 15.846], [3.916, 0.5, 18.092], [0.43, 5.395, 17.213], [8.338, 9.67, 16.473], [7.426, 2.977, 18.25], [7.051, 5.934, 14.147], [1.515, -0.009, 14.517], [6.306, 8.175, 16.758], [9.942, 3.139, 16.001], [1.325, 6.324, 15.03], [2.274, 1.369, 17.608], [7.599, 6.616, 17.51], [5.296, 8.574, 14.19], [10.364, 9.037, 15.47], [5.522, 10.078, 12.457], [5.202, 4.084, 13.303], [9.605, 1.393, 14.083], [5.945, 4.546, 14.923], [4.426, 5.381, 15.389], [4.958, 9.078, 15.836], [1.202, 2.844, 17.984], [2.506, 4.404, 16.358], [5.6, 1.695, 19.745]]}, "notes_on_the_results": {"known_limit": "Where our DFT code holds a lanthanide's 4f shell in the core, it uses pslibrary's PAW files with an added f projector. That projector was set by agreement with VASP, so a repeat in VASP isn't wholly independent. "}, "run_times": ["melt and quench of 2 cells with the learned potential PET-MAD, 64 runs (170 atoms): 2,180 to 5,684 s each on 4 vCPUs (AMD EPYC, Intel Xeon).", "r²SCAN relaxation in our DFT code, 128 runs (170 atoms): 143 to 1,262 s each on 16 vCPUs (AMD EPYC, Intel Xeon).", "HSE06 single point in our DFT code, 4 runs (170 atoms): 430 to 771 s each on 16 vCPUs (AMD EPYC, Intel Xeon)."]}